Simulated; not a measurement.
{"formula": "Sr2MgBi2", "space_group": "Cmc2_1", "property": "second-order optical susceptibility", "method": {"name": "r²SCAN perturbation theory to third order, for the electrons at low frequency with the ions held, on the structure from r²SCAN+rVV10", "program": "The DFT code, with our own scripts for the figures over directions", "known_error": "In our tests on CdTe, ZnGeP₂, GaAs and ZnO, whose gaps in r²SCAN are under 1.5 eV, the largest entries were 1.2, 1.2, 1.35 and 3.2 times those measured with infrared light (ZnO's by Zu et al., arXiv:2304.14532), and a smaller entry was far rougher."}, "notes": ["The response has local fields but no excitons, and keeps r²SCAN's own gap, which is about 1.0 eV on its k-mesh, though a mesh can miss the band edges.", "d is half of χ⁽²⁾, in Voigt's notation with x, y and z along a, b and c. Symmetry, and Kleinman's at low frequency, gives the entries that aren't listed, and all change sign in the inverted crystal.", "A powder's d is Kurtz and Perry's root mean square over orientations, which ignores phase matching. The largest d is a size, without its sign.", "If spin–orbit coupling, which this response leaves out, makes the real gap narrower than r²SCAN's is without it, the electrons' response is probably larger, and if it closes or inverts the gap these values don't hold.", "The tests that give the known error had no compound of Bi.", "The remaining notes are on the crystal's structure and ground state.", "The ground state's two gaps alone don't show whether spin–orbit coupling has inverted the bands.", "Without spin–orbit coupling, the gap in r²SCAN+rVV10 of a compound of Pb, Bi or Po can be far wider than the real one, as it is in PbTe and Bi₂Te₃.", "With spin–orbit coupling a gap in r²SCAN+rVV10 is usually too narrow, unless the bands are inverted, so it needn't be nearer the real one than the gap without."], "structure": {"cell": {"a": 4.862, "b": 18.159, "c": 7.985}, "sites": [["Sr", "4a", 0, 0.0268, 0], ["Sr", "4a", 0, 0.2021, 0.3256], ["Mg", "4a", 0, 0.4047, 0.158], ["Bi", "4a", 0, 0.1725, 0.7499], ["Bi", "4a", 0, 0.4345, 0.7861]], "relaxed_in": "r²SCAN+rVV10", "starting_structure": "a calculated one from the Open Quantum Materials Database"}, "values": {"powder_d_pm_per_V": 18.7, "largest_d_with_pump_and_harmonic_polarised_alike_pm_per_V": 31.6, "light_polarised_for_that_d": "at θ = 42° from z and φ = 90° from x", "d_pm_per_V": {"d33": -25.4, "d32": -21.2, "d31": 6.87}, "refractive_indices_for_light_polarised": {"along a": 3.181, "along b": 3.136, "along c": 3.141}, "miller_ratio_pm_per_V": 0.026}, "ground_state": {"method": "r²SCAN+rVV10", "program": "dft", "energy_above_hull_meV_per_atom": 0, "magnetic_order": "none"}, "notes_on_the_results": {"notes": ["Miller's ratio is the powder's d over the cube of the mean linear susceptibility. The run bounds its own numerical error at 0.21 pm/V in an entry of d."]}, "run_times": {"this_property": ["r²SCAN DFPT Raman tensors and χ⁽²⁾ with their ground state (10 atoms, 75 k-points, 1,352-point k-mesh for the density and further k-points of its own for the field's response): 18 min on 16 vCPUs (Intel Xeon)."]}}